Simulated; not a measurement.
{"reaction": "[TiOF₃(OH)]²⁻ + H⁺ + e⁻ ⇌ [TiF₃(OH)₂]²⁻", "what": "Reduction of Ti(IV) with 3 × fluoride, at a net charge of −2, to Ti(III), with a proton for each electron", "ligand": {"name": "fluoride", "as_a_neutral_molecule": "HF", "SMILES_without_its_movable_protons,_and_with_its_donors_numbered": "[F-:1]"}, "about": "An equilibrium in water at 25 °C and infinite dilution, of the sort that decides what wet etches, cleans and polishes dissolve and keep in solution. A complex here has one central atom, and is given in its lowest form found, with whatever number of bound waters that has. Ions and ligands are crossed to fill series, so many of these species would really precipitate, polymerise or react further, or form too slowly to be seen, and none of that is considered.", "series": ["Reduction of M(IV) with 3 × fluoride, at a net charge of −2, to M(III), with a proton for each electron", "Reduction of Ti(IV) with 3 × L, at a net charge of −2, to Ti(III), with a proton for each electron", "Reduction of Ti(IV) with n × fluoride, at a net charge of −2, to Ti(III), with a proton for each electron", "Reduction of Ti(IV) with 3 × fluoride, at a net charge of q, to Ti(III), with a proton for each electron"], "method": {"solvent": "There are two models of the water, both inside a continuum. The fuller one gives each solute 12 explicit outer waters, beyond any that are bound to its centre. The other has no outer waters. The continuum has no hydrogen bonds, and hydrates small or highly charged ions too weakly, so without outer waters a reaction that neutralises charge is often too favourable by many powers of ten.", "structures": "The learned potential OrbMol-v2, with a cheap continuum and corrections from DFT, searched the number of bound waters, the donors, the protons' places, the shape and the conformation. The lowest forms were then relaxed in B3LYP-D4 by PySCF, in C-PCM water with SMD's radii, with def2-SVP on H to F, def2-TZVP on heavier atoms (less the main groups' f functions), and diffuse functions on N, chalcogens and halogens. They were ranked by their free energy in ωB97M-V, the main method, less 8 kJ/mol for each bound water, which is our estimate of its gain from outer waters. The lowest was given outer waters, as were any close second and any likely form with one or two more bound waters, which may last only among outer ones. The lowest of those was then taken, by that method and the potential's vibrations, or by DFT's own where those were in doubt. It's used in every method. The model with no outer waters uses the form from which that cluster was begun, which needn't be its own lowest. Except under its clusters, a species is described below as it is with no outer waters.", "outer_waters": "The learned potential searched about 250 arrangements of the outer waters on that form, and B3LYP-D4 relaxed the whole of the likeliest cluster in which the solute keeps its protons and ligands. Its vibrations are from one-sided differences of DFT's forces, less the potential's estimate of their anharmonic error. A solute X has the chemical potential of X(H₂O)₁₂, less that of (H₂O)₁₂ at a twelfth of the liquid's concentration. One minimum so stands for the liquid's many arrangements. Bound waters may come off as it relaxes, which leaves more than 12 outer ones, and those further ones are subtracted at water's own chemical potential. The solute's conformation isn't searched again among the waters, so it may keep an inner hydrogen bond that they would really open. A free ligand, or an ion with only water's ligands, usually has the mean of two or three independent searches. Any CCSD(T) value with outer waters is ωB97M-V's, plus what CCSD(T) changes in the reaction without them, in which each proton is for this counted as H₃O⁺ less H₂O. There is none if a species has another form among the waters.", "free_energies": "All methods share the terms for nuclear motion: a rigid rotor with B3LYP-D4's unscaled harmonic vibrations, from differences of its forces, with Grimme's free-rotor entropy for modes under about 100 cm⁻¹. Small imaginary wavenumbers, which waters' nearly free turns often give, count as real. The terms include the spin's multiplicity and the symmetry number, which for a complex and its clusters is that of its donors on the nearest ideal polyhedron, halved if it's chiral and its ligand isn't. A linear complex has the whole molecule's, if that is larger. Other forms, conformers and orbital degeneracy aren't counted. Solutes are at 1 mol/L, and water is the pure liquid.", "stand_ins": "So it searched again, with a closed-shell element standing in for the centre, for the forms and outer waters of [TiOF₃(OH)]²⁻, and for the forms and outer waters of [TiF₃(OH)₂]²⁻. DFT relaxed both results with the real element, and the second was taken if it was clearly lower or a new form.", "energies": "Final energies are single points by PySCF, in the def2-TZVPD basis with density fitting, in SMD's continuum of water at 25 °C, with SMD18's radii for Br and I and at least 2 Å for each metal. Elements past Kr have def2's scalar-relativistic core potentials, and there is no other relativity, no spin–orbit coupling and no counterpoise correction. The second continuum is C-PCM, with 1.2 times the van der Waals radii (1.32 Å for H, and at least 2.4 Å for metals) and no surface tensions. The values in a vacuum are on the same structures. There most ions with two or more negative charges don't bind their last electrons, which only the basis holds in. Open shells are unrestricted. Several fillings of the centre's open shell were tried where its levels lie close.", "water": "With outer waters, a water molecule's chemical potential is the step from (H₂O)₁₂ to (H₂O)₁₃, by the means of about 16 searches of each. Without them, it's that of one molecule in the continuum, at 55.34 mol/L.", "electrons": "The electron is at the standard hydrogen electrode, with H₂ gas at 1 bar calculated in the same method.", "properties": "Charges, spins and Wiberg's bond orders are of ωB97M-V's orbitals in SMD, in intrinsic atomic orbitals that are built on the free atoms' Hartree–Fock orbitals. The frontier levels are that calculation's too, where the lowest empty one is often a diffuse state, and the dipole is about the centre of mass.", "tests": "Of 464 species that were searched again with twice the starts, 13 came out over 14 kJ/mol lower with outer waters, which is 2.5 powers of ten in a constant, and 13 as much higher. The largest fall was 25 kJ/mol. Of 925 searches of outer waters on ions that had several, 1 ended over 25 kJ/mol above their middle one, or the lower of two. Such a stray is left out, but wouldn't be noticed in a complex with a ligand, which nearly always has only one. In 189 reactions with no outer waters, ωB97M-V/def2-QZVPPD was 2.9 kJ/mol from the main method on average (4.2% of their free energies' mean size). In 189 reactions with no outer waters, ωB97M-V by Psi4 was 0.9 kJ/mol from the main method on average (1.3% of their free energies' mean size).", "runs": "The runs below include those on rival forms, whose warnings needn't apply to the forms that are used."}, "results": [{"model": "with 12 outer waters", "equation": "[TiOF₃(OH)]²⁻ + H⁺ + e⁻ ⇌ [TiF₃(OH)₂]²⁻", "known_error": "Against 76 potentials that were measured, or follow from measured constants, ωB97M-V's values with 12 outer waters were 0.20 V off on average (34% of their mean size), with a mean error of +0.12. The other methods' average misses were: PBE0-D3(BJ) 0.19, r²SCAN-D4 0.31, CCSD(T) 0.08 (on 12). Between like-charged cases that differ only in the ion or the ligand, the 104 changes were off by 35% of their measured mean size, and 96% of the 83 of 0.2 V or more had the right sign. Within one oxidation state, the 46 changes were off by 14% of their measured mean size, and 100% of the 35 of 0.2 V or more had the right sign. The check of ωB97M-V, whose marks were 0.3 V, 50% and 85%, was passed. For the 2 with this case's charges, the mean error was −0.12. Too few have this ion or this ligand to give an error for those.", "scatter": "Independent searches of one solute's outer waters scatter by about 6 kJ/mol, which here is a standard deviation of about 0.08 in the value.", "standard potential against the hydrogen electrode, in V": {"ωB97M-V": -0.52, "PBE0-D3(BJ)": -0.63, "r²SCAN-D4": -1.16}, "agreement": "The 3 methods agree in sign, and span 0.64, or 123% of ωB97M-V's value. They share the structures and the model of the water, whose errors aren't in that spread."}, {"model": "with no outer waters", "equation": "[TiOF₃(OH)]²⁻ + H⁺ + e⁻ ⇌ [TiF₃(OH)₂]²⁻", "known_error": "Against 76 potentials that were measured, or follow from measured constants, ωB97M-V's values with no outer waters were 0.47 V off on average (83% of their mean size), with a mean error of +0.43. The other methods' average misses were: PBE0-D3(BJ) 0.36, r²SCAN-D4 0.27, LC-ωPBE-D3(BJ) 0.44, CCSD(T) 0.29 (on 12). Between like-charged cases that differ only in the ion or the ligand, the 104 changes were off by 29% of their measured mean size, and 99% of the 83 of 0.2 V or more had the right sign. Within one oxidation state, the 46 changes were off by 18% of their measured mean size, and 100% of the 35 of 0.2 V or more had the right sign. The check of ωB97M-V, whose marks were 0.3 V, 50% and 85%, was missed. For the 2 with this case's charges, the mean error was −0.19. Too few have this ion or this ligand to give an error for those.", "standard potential against the hydrogen electrode, in V": {"ωB97M-V": -0.64, "PBE0-D3(BJ)": -0.78, "r²SCAN-D4": -1.28, "LC-ωPBE-D3(BJ)": -0.58}, "agreement": "The 4 methods agree in sign, and span 0.70, or 109% of ωB97M-V's value. They share the structures and the model of the water, whose errors aren't in that spread.", "in_another_continuum": {"ωB97M-V in C-PCM": -0.59}}], "change_per_unit_of_pH_V": -0.059, "free_energy's_parts_kJ_per_mol, with H₂ as the reductant": {"ωB97M-V energy in a vacuum": 29.3, "ωB97M-V SMD solvation": 9.9, "B3LYP-D4 nuclear motion, with spin and symmetry": 22.5, "total with no outer waters": 61.7, "ωB97M-V change to the model with outer waters": -11.7, "total with 12 outer waters": 50.0}, "species": [{"species": "[TiOF₃(OH)]²⁻", "spin": "singlet", "coordination_number": 5, "shape": "distorted square pyramidal", "opposite_each_other": ["F and F"], "bonds_to_the_centre": [{"donor": "F", "B3LYP-D4_lengths_Å": [1.919, 1.919, 1.927], "ωB97M-V_bond_orders": [0.54, 0.54, 0.53]}, {"donor": "O", "B3LYP-D4_lengths_Å": [1.684], "ωB97M-V_bond_orders": [1.67]}, {"donor": "OH", "B3LYP-D4_lengths_Å": [1.961], "ωB97M-V_bond_orders": [0.62]}], "ωB97M-V_charges_e": {"Ti": 1.48, "F, on average": -0.66, "OH": -0.61, "O": -0.88}, "most_positive_proton": {"on": "O", "ωB97M-V_charge_e": 0.373, "B3LYP-D4_bond_length_Å": 0.968}, "ωB97M-V_levels_eV": {"highest filled": -9.9, "lowest empty": 0.95}, "ωB97M-V_dipole_D": 3.05, "ωB97M-V_SMD_solvation_energy_kJ_per_mol": -901.9, "B3LYP-D4_zero_point_energy_kJ_per_mol": 54.3, "symmetry_number": 1, "searched": {"relaxations by the learned potential": 528, "constitutions ranked by DFT": 21, "forms that DFT began to relax": 23}, "other_forms": [{"form": "[TiF₃(OH)₃]²⁻", "spin": "singlet", "shape": "octahedral", "donors": {"F": 3, "OH": 3}, "free_energy_above_it_with_no_outer_waters_kJ_per_mol": {"ωB97M-V": 17.8, "PBE0-D3(BJ)": 22.2, "r²SCAN-D4": 11.8, "LC-ωPBE-D3(BJ)": 27.4}}], "B3LYP-D4_harmonic_wavenumbers_cm⁻¹": "84 179 215 232 264 268 278 296 402 491 508 528 632 889 3814", "B3LYP-D4_atoms_Å": "Ti 0.000 0.000 0.000; F -0.620 -1.579 -0.898; F 1.093 0.300 -1.559; F -1.652 -0.048 0.975; O -0.230 1.947 0.049; O 1.141 -0.455 1.152; H 0.463 2.415 -0.438", "forms_compared_with_outer_waters": {"about": "Each is from its own search, and as DFT left it. Their free energies are by ωB97M-V and the learned potential's vibrations, and are unsure by about 10 kJ/mol. ", "forms": [{"form": "[TiOF₃(OH)]²⁻", "spin": "singlet", "shape": "square pyramidal", "donors": {"F": 3, "OH": 1, "O": 1}, "free_energy_kJ_per_mol": 0}, {"form": "[TiF₃(OH)₃]²⁻", "spin": "singlet", "shape": "octahedral", "donors": {"F": 3, "OH": 3}, "free_energy_kJ_per_mol": 22}]}, "its_clusters_with_outer_waters": [{"hydrogen_bonds_given_to_the_outer_waters": 1, "hydrogen_bonds_taken_from_them": 8, "ωB97M-V_charge_on_them_e": -0.5, "B3LYP-D4_bonds_to_the_centre_Å": {"F": [1.913, 1.915, 1.915], "O": [1.699], "OH": [1.934]}, "ωB97M-V_chemical_potential_less_that_with_no_outer_waters_kJ_per_mol": -34.0}], "the_first_cluster's_B3LYP-D4_atoms_Å": "Ti 0.000 0.000 0.000; F -0.555 -1.189 -1.395; F 1.400 0.536 -1.190; F -1.815 -0.110 0.594; O -0.091 1.832 0.612; O 0.857 -0.896 1.162; H 0.763 2.318 0.635; O -2.571 -2.964 -0.935; H -2.507 -3.150 0.032; H -1.866 -2.303 -1.105; O -2.193 -3.554 1.758; H -2.322 -2.727 2.270; H -1.218 -3.616 1.628; O 2.439 3.029 0.953; H 2.361 3.736 1.610; H 2.665 2.218 1.475; O 1.280 1.089 4.585; H 0.522 1.531 4.132; H 1.030 0.141 4.521; O -0.939 2.021 3.178; H -1.544 1.273 3.311; H -0.646 1.936 2.230; O -2.349 -0.991 3.073; H -1.447 -1.133 3.436; H -2.190 -0.622 2.176; O 2.855 0.676 2.311; H 2.431 0.892 3.174; H 2.191 0.086 1.880; O -2.145 3.443 -0.083; H -1.388 2.851 0.171; H -2.617 3.601 0.748; O 0.328 -1.402 3.778; H 0.570 -1.262 2.826; H 0.574 -2.318 3.976; O 4.011 0.289 -0.453; H 3.966 0.432 0.506; H 3.078 0.379 -0.743; O 0.506 -3.617 1.104; H 0.694 -2.645 1.090; H 1.119 -3.979 1.761; O -1.812 -5.288 -2.175; H -2.620 -5.650 -2.568; H -2.103 -4.449 -1.735"}, {"species": "[TiF₃(OH)₂]²⁻", "spin": "doublet", "spins_tried": ["doublet"], "ωB97M-V_⟨S²⟩": 0.752, "coordination_number": 5, "shape": "trigonal bipyramidal", "opposite_each_other": ["F and F"], "bonds_to_the_centre": [{"donor": "F", "B3LYP-D4_lengths_Å": [1.898, 2.005, 2.013], "ωB97M-V_bond_orders": [0.59, 0.44, 0.42]}, {"donor": "OH", "B3LYP-D4_lengths_Å": [1.967, 1.968], "ωB97M-V_bond_orders": [0.64, 0.64]}], "ωB97M-V_charges_e": {"Ti": 1.4, "F, on average": -0.71, "OH, on average": -0.63}, "ωB97M-V_spin_on_the_centre": 0.95, "most_positive_proton": {"on": "O", "ωB97M-V_charge_e": 0.364, "B3LYP-D4_bond_length_Å": 0.969}, "ωB97M-V_levels_eV": {"highest filled": -6.36, "lowest empty": 0.912}, "ωB97M-V_dipole_D": 3.52, "ωB97M-V_SMD_solvation_energy_kJ_per_mol": -892.0, "B3LYP-D4_zero_point_energy_kJ_per_mol": 78.1, "symmetry_number": 2, "searched": {"relaxations by the learned potential": 352, "constitutions ranked by DFT": 14, "forms that DFT began to relax": 19}, "B3LYP-D4_harmonic_wavenumbers_cm⁻¹": "83 104 164 186 200 205 228 363 373 390 424 480 513 540 608 618 3786 3789", "B3LYP-D4_atoms_Å": "Ti 0.000 0.000 0.000; F 0.194 -1.293 1.530; F -1.596 0.710 0.744; F -0.134 1.257 -1.557; O 1.789 0.712 0.404; O 0.057 -1.514 -1.256; H 2.201 0.268 1.160; H 0.158 -2.366 -0.806", "its_clusters_with_outer_waters": [{"hydrogen_bonds_given_to_the_outer_waters": 1, "hydrogen_bonds_taken_from_them": 8, "ωB97M-V_charge_on_them_e": -0.56, "B3LYP-D4_bonds_to_the_centre_Å": {"F": [1.906, 2.023, 2.028], "OH": [1.917, 1.982]}, "ωB97M-V_chemical_potential_less_that_with_no_outer_waters_kJ_per_mol": -45.7}], "the_first_cluster's_B3LYP-D4_atoms_Å": "Ti 0.000 0.000 0.000; F 0.069 -1.118 1.691; F -1.197 1.233 0.824; F -0.007 1.132 -1.676; O 1.929 0.397 0.229; O -0.398 -1.558 -1.042; H 2.322 0.025 1.034; H -0.297 -2.440 -0.628; O 1.848 4.618 -1.779; H 1.099 4.215 -2.275; H 2.334 3.850 -1.400; O -0.146 -2.141 -3.623; H 0.383 -2.952 -3.649; H -0.259 -1.940 -2.645; O 3.211 -0.916 -1.772; H 2.678 -0.638 -2.549; H 2.782 -0.422 -1.023; O -0.269 3.362 -3.122; H 0.114 3.050 -3.972; H -0.252 2.558 -2.552; O 2.795 -3.339 -0.665; H 3.539 -3.921 -0.880; H 2.952 -2.492 -1.166; O 2.386 -2.470 2.020; H 1.534 -1.989 1.924; H 2.585 -2.786 1.114; O -2.137 -2.361 2.393; H -1.267 -1.944 2.164; H -2.056 -2.617 3.324; O 0.229 -4.186 -0.159; H -0.087 -4.776 -0.859; H 1.162 -3.979 -0.402; O 3.292 2.489 -0.696; H 3.859 2.106 -1.381; H 2.771 1.713 -0.338; O -3.428 0.114 1.985; H -2.667 0.576 1.576; H -3.072 -0.781 2.178; O 1.412 0.123 -3.694; H 0.900 -0.708 -3.850; H 0.924 0.538 -2.940; O 0.904 2.193 -5.412; H 1.749 2.607 -5.643; H 1.147 1.396 -4.876"}], "run_times": ["a search by a learned potential (OrbMol-v2, with a cheap continuum), with single points by B3LYP-D4 in C-PCM water in PySCF, 2 runs (3 to 10 atoms): 18 to 92 s each on 8 vCPUs (AMD EPYC).", "relaxation of the likeliest forms by B3LYP-D4 in C-PCM water, in PySCF, 2 runs (3 to 10 atoms): 17 to 200 s each on 4 vCPUs (AMD EPYC).", "a search by a learned potential (OrbMol-v2, with a cheap continuum), with single points and forces by B3LYP-D4 in C-PCM water in PySCF, 2 runs (11 to 13 atoms): 216 to 250 s each on 8 vCPUs (AMD EPYC).", "relaxation of the likeliest forms by B3LYP-D4 in C-PCM water, in PySCF, 4 runs (11 to 13 atoms): 271 to 904 s each on 8 vCPUs (AMD EPYC).", "a search by a learned potential (OrbMol-v2, with a cheap continuum and a closed-shell stand-in for the centre), with single points and forces by B3LYP-D4 in C-PCM water in PySCF, 2 runs (11 to 13 atoms): 193 to 203 s each on 8 vCPUs (AMD EPYC).", "vibrations by B3LYP-D4 in C-PCM water, in PySCF, 5 runs (2 to 10 atoms): 5 to 233 s each on 4 vCPUs (AMD EPYC).", "def2-TZVPD single points in PySCF, in four functionals in SMD water, and in ωB97M-V also in C-PCM and a vacuum, 10 runs (2 to 11 atoms): 5 to 338 s each on 4 vCPUs (AMD EPYC, Intel Xeon).", "a search for forms with more bound waters by a learned potential (OrbMol-v2, with a cheap continuum), with single points by B3LYP-D4 in C-PCM water in PySCF, 2 runs (11 to 13 atoms): 37 to 73 s each on 8 vCPUs (AMD EPYC).", "a search of outer waters by a learned potential (OrbMol-v2, with a cheap continuum), 3 runs (43 to 46 atoms): 387 to 521 s each on 32 vCPUs (Intel Xeon).", "relaxation with outer waters by B3LYP-D4 in C-PCM water, in PySCF, 6 runs (43 to 46 atoms): 716 to 1,748 s each on 16 vCPUs (AMD EPYC, Intel Xeon).", "a search of outer waters by a learned potential (OrbMol-v2, with a cheap continuum), with a closed-shell stand-in for the centre, 3 runs (43 to 46 atoms): 600 to 988 s each on 32 vCPUs (AMD EPYC, Intel Xeon).", "def2-TZVPD single points in PySCF, in three functionals in SMD water, 3 runs (43 to 46 atoms): 643 to 1,274 s each on 16 vCPUs (AMD EPYC, Intel Xeon).", "vibrations with outer waters by B3LYP-D4 in C-PCM water, in PySCF, 3 runs (43 to 44 atoms): 1,056 to 1,734 s each on 32 vCPUs (AMD EPYC, Intel Xeon).", "relaxation by B3LYP-D4 in C-PCM water, in PySCF (2 atoms): 17 s on 4 vCPUs (AMD EPYC)."]}